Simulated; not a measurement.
{"formula": "LiRa2AmO6", "space_group": "Fm-3m", "property": "effective masses", "method": {"name": "r²SCAN without spin–orbit coupling or phonons, as the bare bands' conductivity masses, averaged over each edge's carriers at 300 K", "program": "The DFT code and BoltzTraP2 26.3.1"}, "notes": ["The distance to the next band is the least at one k-point, among the states within 0.1 eV of the edge.", "The masses are averaged over magnetic domains.", "The moments are held in their order, which a real crystal may have lost at 300 K. Another order, even of nearly the same energy, can halve or double a heavy mass.", "In reality an actinide's 5f bands are much changed by spin–orbit coupling and by correlation, which are left out, so the figures for any edge that is made of them are only a rough guide.", "The remaining notes are on the crystal's structure and ground state.", "Nearly all the compounds of Am and Ra from which the hull is built are copies of like elements' compounds, so a missing competing phase is likelier than usual.", "A partly filled 5f shell has several states in r²SCAN, and a calculation can end in one that is up to 0.1 eV per atom above the lowest, with another gap and another ranking of the magnetic orders. In our tests against measurement, r²SCAN bound trivalent americium too weakly, by about 0.8 eV for each Am atom, and tetravalent by 0.4. So it can make americium divalent where it really isn't.", "r²SCAN puts the filled 5f levels of americium too high and the empty ones too low, so the real gap may be much wider than r²SCAN's, as it was by 1.5 to 2 eV in our tests of three dioxides.", "r²SCAN can choose the wrong magnetic order, or give one to a crystal that really has none."], "caution": "Some of these results are doubtful; see the notes after them.", "values": {"electron_mass_mₑ": 50, "electron_density_of_states_mass_mₑ": 26, "effective_density_of_conduction_states_at_300_K_per_cm3": 3.4e+21, "distance_to_the_next_conduction_band_of_its_spin_eV": 0.0, "hole_mass_mₑ": 5.0, "hole_density_of_states_mass_mₑ": 5.0, "effective_density_of_valence_states_at_300_K_per_cm3": 2.8e+20, "distance_to_the_next_valence_band_of_its_spin_eV": 0.67}, "structure": {"cell": {"a": 8.498}, "sites": [["Li", "4a", 0, 0, 0], ["Ra", "8c", 0.25, 0.25, 0.25], ["Am", "4b", 0.5, 0.5, 0.5], ["O", "24e", 0.2636, 0, 0]], "relaxed_in": "r²SCAN", "starting_structure": "a guess, made by putting other elements into another crystal's structure, with its cell estimated from like compounds, by learned potentials and a fit to DFT's volumes"}, "ground_state": {"method": "r²SCAN", "program": "dft", "energy_above_hull_meV_per_atom": 8, "magnetic_order": "antiferromagnetic"}, "notes_on_the_results": {"notes": ["The gap of these bands, 0.50 eV, is well under HSE06's, 2.09, so their edges may be other states than the real ones, or have other shapes.", "The magnetic cell is twice as large as the crystal's primitive cell. That folds the bands, so the next band can be the same one, brought from another wavevector.", "The remaining notes are on the crystal's structure and ground state.", "The ground state's moments on americium are the spins alone, without the orbital moments that spin–orbit coupling brings. The real moments on americium, and their order, may be quite different, or they may vanish.", "In its magnetic order, a distortion strains the crystal by up to 0.3%, which is averaged out in the structure that is given.", "Spin–orbit coupling takes the ground state's largest spin moment from 2.35 to 0.24 μB."], "on_the_method": {"known_error": "We have no test on magnets or on bands as narrow as its electrons' and holes', whose masses depend strongly on the functional, and whose real carriers often hop as small polarons."}}, "run_times": {"this_property": ["r²SCAN single point with band energies, 4 runs (20 atoms, 196 k-points, spin-polarised): from 37 s (bands at 28 k-points) to 2.8 min (bands at 320 k-points) on 16 vCPUs (Intel Xeon), summing to 6.2 min.", "BoltzTraP2, band interpolation and Boltzmann transport (20 atoms, 6 bands, 70 irreducible k-points): 3 s on 4 vCPUs (AMD EPYC).", "Together these used 99 vCPU-minutes."]}}